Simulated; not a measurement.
{"formula": "Ti4SnC2", "space_group": "R-3m", "property": "magnetic moments under pressure", "method": {"name": "r²SCAN, from cells of slightly less and more volume with the shape and atoms relaxed, at 0 K", "program": "dft", "known_error": "In our tests of r²SCAN on three strongly magnetic metals, the net moment's fall with pressure was within 12% of the measured one in two of them, but three times too small in YFe₂, and in 29 crystals whose d ln m/d ln V was 1 or more, another meta-GGA found no magnetic order in half, and typically differed by a factor of two in the rest."}, "notes": ["The values leave out spin–orbit coupling."], "caution": "Some of these results are doubtful; see the notes after them.", "values": {"log_moment_slope_with_log_volume": 5.72, "hydrostatic_bulk_modulus_GPa": 142}, "structure": {"cell": {"a": 3.126, "c": 35.395}, "sites": [["Ti", "6c", 0, 0, 0.1308], ["Ti", "6c", 0, 0, 0.2662], ["Sn", "3a", 0, 0, 0], ["C", "6c", 0, 0, 0.4312]], "relaxed_in": "r²SCAN", "starting_structure": "a calculated one from the Alexandria database"}, "ground_state": {"method": "r²SCAN", "program": "dft", "energy_above_hull_meV_per_atom": 71, "magnetic_order": "ferromagnetic", "kind_of_order_is_decided_in_this_method": false}, "notes_on_the_results": {"notes": ["With 2% less and more volume (steps of 0.02 in ln V), and the shape and atoms relaxed, in the same magnetic order, the pressure changes by +2.96 and −2.72 GPa, which is a bulk modulus of 142 GPa. Each 1% of volume changes a by 0.31% and c by 0.39%.", "The integral of the spin density's size, which is 0.05 μB per atom, changes by −14.25% when squeezed and by +8.65% when stretched, so d ln m/d ln V is 5.72. The net moment changes by −0.039 and +0.022 μB per formula unit.", "Its elastic constants didn't settle whether the structure is mechanically stable, and these results are for it with its symmetry kept.", "The remaining notes are on the crystal's structure and ground state.", "The magnetic order is undecided, since the lowest states are too close to rank with confidence. DFT often gives a metal weak moments that the real one lacks, so this one's may not be real."]}, "run_times": {"this_property": ["r²SCAN relaxation in a fixed cell, 5 runs (7 atoms, 1,024 k-points, spin-polarised): from 13 s (1 step) to 38 s (5 steps) on 16 vCPUs (Intel Xeon), summing to 1.9 min."]}}